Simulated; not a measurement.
{"formula": "ZnAl2GeN4", "space_group": "I-42m", "property": "phonon spectrum", "method": {"name": "harmonic phonons by finite displacements in r²SCAN", "program": "The DFT code for the forces and phonopy 4.13 for the interpolation, with our own scripts for the force constants and sums", "known_error": "In our tests of r²SCAN on insulators without moments, the highest optical frequency at Γ, without any longitudinal shift, was typically 1.3% from the measured one (91 crystals) and the entropy at 298 K 1.2% (62), with nine in ten within about 6 and 4%, but one soft polar mode was 30% too low."}, "notes": ["The force constants are from frozen waves at 10 distinct wavevectors, on a superlattice that is at least 12 Å across.", "The LO–TO splitting is from Born charges and ε∞ found by perturbation theory with r²SCAN.", "The optical frequencies at Γ are without the shift of the longitudinal modes.", "The sums over the modes are given whether or not the crystal survives to each temperature, and leave out anharmonicity and thermal expansion.", "An instability between the calculated wavevectors could be missed, as could a weak one to a uniform strain.", "The Debye temperature is that of a Debye spectrum with the same mean frequency, and can lie far from the usual one, which rests on the sound waves.", "The dispersion's lines are in the reciprocal axes of the conventional cell, and run from Γ up to the wave that doubles the primitive cell. A point with * is interpolated, which is least sure for the lowest branches, and can make a real mode imaginary. At ζ = 0 the longitudinal modes have their shift for that direction.", "Wavevectors q are in the reciprocal axes of the conventional cell.", "The remaining notes are on the crystal's structure and ground state.", "The gap in r²SCAN is typically 20 to 30% too narrow, by our tests."], "values": {"has_imaginary_modes": false, "highest_frequency_cm-1": 858, "optical_frequencies_at_gamma_cm-1": [194, 220, 220, 302, 302, 364, 449, 450, 450, 553, 553, 585, 607, 665, 670, 670, 709, 709, 718, 732, 747], "highest_longitudinal_frequency_at_gamma_cm-1": 858, "frequencies_at_zone_boundary_cm-1": {"q = (1/2, 1/2, 0)": [143, 150, 151, 178, 220, 222, 242, 269, 361, 405, 452, 490, 531, 555, 589, 629, 660, 660, 676, 703, 737, 740, 745, 778], "q = (0, 0, 1)": [152, 152, 170, 228, 228, 243, 243, 251, 333, 357, 464, 464, 569, 569, 580, 663, 676, 676, 680, 703, 703, 718, 778, 838], "q = (1/2, 0, 1/2)": [152, 163, 181, 183, 210, 234, 336, 349, 364, 367, 404, 426, 523, 572, 591, 610, 667, 680, 701, 705, 737, 740, 773, 802]}, "dispersion_cm-1": {"(ζ, 0, 0)": {"ζ = 0": [0, 0, 0, 194, 220, 222, 302, 302, 364, 449, 450, 456, 553, 576, 585, 607, 665, 670, 709, 709, 718, 733, 747, 844], "ζ = 1/4*": [96, 104, 139, 187, 213, 226, 296, 318, 373, 408, 438, 452, 543, 580, 583, 597, 672, 675, 701, 711, 735, 735, 745, 832], "ζ = 1/2": [151, 169, 169, 190, 217, 220, 338, 347, 355, 387, 400, 423, 525, 568, 591, 610, 671, 677, 698, 709, 732, 751, 761, 808], "ζ = 3/4*": [154, 156, 173, 209, 223, 231, 279, 310, 346, 369, 439, 450, 537, 553, 594, 650, 665, 678, 693, 701, 714, 747, 772, 815], "ζ = 1": [152, 152, 170, 228, 228, 243, 243, 251, 333, 357, 464, 464, 569, 569, 580, 663, 676, 676, 680, 703, 703, 718, 778, 838]}, "(ζ, ζ, 0)": {"ζ = 0": [0, 0, 0, 194, 220, 222, 302, 302, 364, 449, 450, 456, 553, 576, 585, 607, 665, 670, 709, 709, 718, 733, 747, 844], "ζ = 1/8*": [51, 77, 114, 190, 216, 226, 290, 314, 371, 427, 431, 468, 546, 576, 589, 602, 668, 671, 702, 713, 727, 732, 746, 838], "ζ = 1/4": [98, 142, 179, 193, 202, 218, 267, 348, 357, 397, 413, 478, 543, 575, 584, 602, 664, 671, 697, 719, 730, 734, 743, 819], "ζ = 3/8*": [136, 155, 164, 184, 205, 246, 254, 270, 368, 402, 433, 485, 550, 550, 585, 619, 661, 664, 684, 709, 734, 738, 743, 793], "ζ = 1/2": [143, 150, 151, 178, 220, 222, 242, 269, 361, 405, 452, 490, 531, 555, 589, 629, 660, 660, 676, 703, 737, 740, 745, 778]}, "(0, 0, ζ)": {"ζ = 0": [0, 0, 0, 194, 220, 220, 302, 302, 364, 450, 450, 457, 553, 553, 607, 664, 665, 670, 670, 709, 709, 718, 747, 858], "ζ = 1/4*": [56, 56, 73, 194, 219, 219, 296, 296, 360, 447, 453, 453, 555, 555, 602, 665, 667, 670, 670, 709, 709, 718, 751, 856], "ζ = 1/2": [105, 105, 139, 195, 217, 217, 280, 280, 349, 419, 458, 458, 560, 560, 593, 664, 672, 672, 674, 707, 707, 718, 761, 850], "ζ = 3/4*": [140, 140, 168, 219, 219, 223, 259, 259, 338, 380, 462, 462, 566, 566, 584, 663, 675, 675, 678, 704, 704, 718, 773, 842], "ζ = 1": [152, 152, 170, 228, 228, 243, 243, 251, 333, 357, 464, 464, 569, 569, 580, 663, 676, 676, 680, 703, 703, 718, 778, 838]}}, "density_of_states": {"bin_width_cm-1": 50, "percent_of_modes": [0, 1, 5, 9, 10, 4, 4, 7, 6, 3, 5, 8, 4, 13, 14, 5, 3, 0]}, "mean_frequency_cm-1": 475, "mean_frequency_by_element_cm-1": {"Zn": 195, "Al": 432, "Ge": 285, "N": 613}, "debye_temperature_of_the_mean_frequency_K": 911, "widest_gap_cm-1": 33, "branch_groups": [{"branches": 12, "range_cm-1": [0, 490], "kinetic_energy_percent": {"Al": 36, "Zn": 25, "Ge": 22, "N": 17}}, {"branches": 12, "range_cm-1": [523, 858], "kinetic_energy_percent": {"N": 83, "Al": 14}}], "zero_point_energy_meV_per_atom": 88.3, "vibrational_free_energy_meV_per_atom": {"50 K": 88, "100 K": 88, "200 K": 82, "298 K": 72, "600 K": 8, "1000 K": -130}, "vibrational_entropy_J_per_K_mol_atoms": {"50 K": 0.4, "100 K": 2.3, "200 K": 7.7, "298 K": 13.2, "600 K": 26.9, "1000 K": 38.6}, "isochoric_heat_capacity_J_per_K_mol_atoms": {"50 K": 1.2, "100 K": 4.8, "200 K": 11.4, "298 K": 16.2, "600 K": 22.0, "1000 K": 23.8}, "isochoric_specific_heat_at_298_K_J_per_g_K": 0.523, "mean_on_site_force_constant_N_per_m": {"Zn": 177, "Al": 341, "Ge": 461, "N": 332}, "rms_displacement_along_one_axis_at_298_K_Å": {"Zn": 0.066, "Al": 0.057, "Ge": 0.053, "N": 0.061}, "rms_displacement_along_one_axis_at_0_K_Å": {"Zn": 0.039, "Al": 0.042, "Ge": 0.032, "N": 0.048}, "rms_displacement_by_axis_at_298_K_Å": {"Zn": {"c": 0.069, "perpendicular to c": 0.065}, "Al": {"c": 0.058, "perpendicular to c": 0.057}, "Ge": {"c": 0.052, "perpendicular to c": 0.053}, "N": {"c": 0.062, "perpendicular to c": 0.06}}}, "structure": {"cell": {"a": 4.462, "c": 8.725}, "sites": [["Zn", "2a", 0, 0, 0], ["Al", "4d", 0, 0.5, 0.25], ["Ge", "2b", 0, 0, 0.5], ["N", "8i", 0.2334, 0.2334, 0.3693]], "relaxed_in": "r²SCAN", "starting_structure": "a calculated one from the Alexandria database"}, "ground_state": {"method": "r²SCAN", "program": "dft", "energy_above_hull_meV_per_atom": 9, "magnetic_order": "none"}, "notes_on_the_results": {"notes": ["The zone's boundary is listed only where a wave doubles the cell. The softest mode there has 64% of its kinetic energy on Zn and 26% on Ge, and moves the atoms mostly perpendicular to c. Zn moves furthest."]}, "run_times": {"this_property": ["r²SCAN single point, 11 runs (8 atoms, 256 k-points): 9 to 23 s each on 4 vCPUs (AMD EPYC), summing to 2.7 min.", "r²SCAN single point, 67 runs: from 5 s (16 atoms, 128 k-points) to 22 s (32 atoms, 64 k-points) on 16 vCPUs, summing to 17 min.", "r²SCAN DFPT permittivity and Born charges with their ground state (8 atoms, 5×5×5 k-mesh, further k-points of its own for the field's response): 11 s on 4 vCPUs (Intel Xeon Platinum 8375C).", "phonopy, phonon spectrum and thermal properties from given force constants (8 atoms): 3 s on 4 vCPUs (Intel Xeon).", "phonopy, phonon density of states from given force constants (8 atoms): 2 s on 4 vCPUs (Intel Xeon).", "phonopy, phonon dispersion from given force constants (8 atoms): 1 s on 4 vCPUs (Intel Xeon).", "Together these used 4.7 vCPU-hours."]}}